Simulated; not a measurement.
{"formula": "Sc12Ni6P", "space_group": "Im-3", "property": "relaxed structure and formation energy", "method": {"name": "r²SCAN", "program": "dft", "known_error": "On alloys and other crystals with few anions or none in our tests, it missed measured formation enthalpies by 0.05 eV per atom and volumes by 1.5% on average. Its competing phases and elements may have used any of our builds. Put on one zero, their energies agreed within 0.13 meV per atom in nine of ten, but about one magnetic run in fifty ended in another state."}, "notes": ["A learned potential took the relaxation's first steps, and DFT finished it. No distortion of lower symmetry was looked for, except any that an order of spins or orbitals brings, so the crystal may be unstable against one.", "The hull is built from a list of measured and predicted phases of these elements, in the same method. Most of those were relaxed by a learned potential and then loosely by DFT, which in a few left the potential's cell as it was.", "In our tests the cohesive energies of 22 transition metals missed by 0.4 eV per atom on average, and a compound carries its elements' errors in proportion.", "The states at the Fermi level are averaged over about 0.1 eV.", "The formation energy is relative to hcp Sc (ferromagnetic in r²SCAN, unlike the real metal; the moments lower that metal by about 40 meV per Sc atom), ferromagnetic fcc Ni and black P (measured enthalpies usually start from red P or else from white P, which lies higher).", "Our list of phases has no other structure of this formula, so none was compared."], "structure": {"cell": {"a": 8.913}, "sites": [["Sc", "24g", 0, 0.1872, 0.2975], ["Ni", "12e", 0.1339, 0, 0.5], ["P", "2a", 0, 0, 0]], "relaxed_in": "r²SCAN", "before_relaxation": {"source": "a guess, made by putting other elements into a known structure and scaling its cell", "space_group": "Im-3", "cell": {"a": 8.975}, "sites": [["Sc", "24g", 0, 0.1893, 0.2996], ["Ni", "12e", 0.1316, 0, 0.5], ["P", "2a", 0, 0, 0]]}}, "values": {"formation_energy_eV_per_atom": -0.43, "energy_above_hull_meV_per_atom": 70, "cohesive_energy_eV_per_atom": 4.62, "band_gap_eV": 0.0, "states_at_fermi_level_per_eV_per_atom": 0.87, "unenhanced_sommerfeld_coefficient_mJ_per_K2_per_mol_of_atoms": 2.06, "density_g_per_cm3": 4.33, "volume_Å3_per_atom": 18.63, "magnetic_order": "none", "dimensions_of_bonding": 3, "is_polar": false, "nearest_neighbours_Å": {"Ni–Ni": 2.39, "Sc–Ni": 2.41, "Sc–P": 3.13}, "neighbours": {"Sc": "4 Ni (1 at 2.41, 2 at 2.73 and 1 at 3.15 Å), 1 P at 3.13 Å and 9 Sc (4 at 3.28, 4 at 3.32 and 1 at 3.34 Å)", "Ni": "1 Ni at 2.39 Å and 8 Sc (2 at 2.41, 4 at 2.73 and 2 at 3.15 Å)", "P": "12 Sc at 3.13 Å [PSc₁₂ icosahedron]"}, "lowest_mixture_of_other_formulas": [{"formula": "Sc2Ni", "space_group": "Pnma", "share_of_atoms": 0.711, "formation_energy_eV_per_atom": -0.337, "structure_is_by_analogy": true}, {"formula": "ScNi", "space_group": "Pm-3m", "share_of_atoms": 0.158, "formation_energy_eV_per_atom": -0.466, "structure_is_from": "the Materials Project"}, {"formula": "Sc3P2", "space_group": "Pnma", "share_of_atoms": 0.132, "formation_energy_eV_per_atom": -1.425, "structure_is_from": "the Materials Project"}], "energy_above_that_mixture_meV_per_atom": 70}, "notes_on_the_results": {"notes": ["No lower state came from starting with parallel or opposed spins."]}, "run_times": {"relaxation_and_ground_state": ["The learned potential PET-OMat, first guess at the structure, which DFT may not use (19 atoms): 15 s on 4 vCPUs (AMD EPYC).", "r²SCAN single point, 8 runs (19 atoms): from 8 s (5×5×5 k-mesh, light settings) to 18 s (3×3×3 k-mesh, spin-polarised) on 4 vCPUs, summing to 1.8 min.", "r²SCAN single point, 9 runs (spin-polarised, light settings): from 9 s to 76 s (both of those: 19 atoms, 5×5×5 k-mesh) on 16 vCPUs, summing to 3.9 min.", "r²SCAN relaxation (19 atoms, 5×5×5 k-mesh, 5 steps): 10 s on 16 vCPUs (Intel Xeon).", "r²SCAN single point with band energies (19 atoms, 5×5×5 k-mesh, bands at 59 k-points): 20 s on 16 vCPUs (Intel Xeon).", "Together these used 79 vCPU-minutes."]}}